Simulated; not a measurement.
{"formula": "ZnInON", "space_group": "Pca2_1", "property": "infrared spectrum", "method": {"name": "r²SCAN, from the harmonic vibrations at Γ and the Born charges", "program": "dft", "known_error": "In our tests of r²SCAN on 200 measured infrared and Raman lines of 41 crystals, half of the frequencies were within 1.6% and nine in ten within 7%, soft ones worst, but no intensity was compared with a measurement."}, "notes": ["By symmetry, the optical modes are 12A2, seen in Raman spectra alone; and 11A1 + 11B1 + 11B2, seen in both Raman and infrared spectra.", "Only a few kinds of bond are examined in naming a mode's motion, so it may also stretch others.", "The lines are at their harmonic, transverse frequencies. Stability away from Γ wasn't calculated. Intensities are areas, averaged over directions and for a mole of the formula as it's written. A relative one has the largest as 100, and is null where symmetry forbids the line. Brackets give the direction of the field that is absorbed. Only the main shares of the kinetic energy are given.", "The remaining notes are on the crystal's structure and ground state.", "The gap of an oxide of Zn, Cd, In or tetravalent Sn in r²SCAN is often half the real one."], "structure": {"cell": {"a": 5.875, "b": 6.817, "c": 5.464}, "sites": [["Zn", "4a", 0.0842, 0.1222, 0], ["In", "4a", 0.0801, 0.6324, 0.0019], ["O", "4a", 0.0925, 0.1096, 0.6263], ["N", "4a", 0.0721, 0.6387, 0.6116]], "relaxed_in": "r²SCAN", "starting_structure": "a calculated one from the Open Quantum Materials Database"}, "values": {"infrared_active_lines": 33, "strongest_line_cm-1": 413, "its_intensity_km_per_mol": 803, "total_intensity_km_per_mol": 2951, "highest_polar_longitudinal_frequency_cm-1": 615, "lines": [{"frequency_cm-1": 85, "symmetry": "B1 (∥ a)", "relative_intensity": 0, "raman_active": true, "kinetic_energy": "In 60%, Zn 30%"}, {"frequency_cm-1": 90, "symmetry": "A2", "relative_intensity": null, "raman_active": true, "kinetic_energy": "In 61%, Zn 29%"}, {"frequency_cm-1": 92, "symmetry": "A1 (∥ c)", "relative_intensity": 0, "raman_active": true, "kinetic_energy": "In 56%, Zn 34%"}, {"frequency_cm-1": 115, "symmetry": "B2 (∥ b)", "relative_intensity": 0, "raman_active": true, "kinetic_energy": "In 54%, Zn 39%"}, {"frequency_cm-1": 116, "symmetry": "A1 (∥ c)", "relative_intensity": 0, "raman_active": true, "kinetic_energy": "Zn 56%, In 37%"}, {"frequency_cm-1": 120, "symmetry": "A2", "relative_intensity": null, "raman_active": true, "kinetic_energy": "In 51%, Zn 42%"}, {"frequency_cm-1": 123, "symmetry": "B1 (∥ a)", "relative_intensity": 0, "raman_active": true, "kinetic_energy": "Zn 58%, In 34%"}, {"frequency_cm-1": 123, "symmetry": "A2", "relative_intensity": null, "raman_active": true, "kinetic_energy": "In 53%, Zn 39%"}, {"frequency_cm-1": 129, "symmetry": "A1 (∥ c)", "relative_intensity": 0, "raman_active": true, "kinetic_energy": "In 59%, Zn 33%"}, {"frequency_cm-1": 155, "symmetry": "B2 (∥ b)", "relative_intensity": 0, "raman_active": true, "kinetic_energy": "Zn 58%, In 38%"}, {"frequency_cm-1": 157, "symmetry": "A2", "relative_intensity": null, "raman_active": true, "kinetic_energy": "Zn 55%, In 41%"}, {"frequency_cm-1": 157, "symmetry": "A1 (∥ c)", "relative_intensity": 0, "raman_active": true, "kinetic_energy": "Zn 55%, In 40%"}, {"frequency_cm-1": 158, "symmetry": "B1 (∥ a)", "relative_intensity": 0, "raman_active": true, "kinetic_energy": "In 50%, Zn 46%"}, {"frequency_cm-1": 158, "symmetry": "B2 (∥ b)", "relative_intensity": 0, "raman_active": true, "kinetic_energy": "In 60%, Zn 35%"}, {"frequency_cm-1": 203, "symmetry": "B2 (∥ b)", "relative_intensity": 0, "raman_active": true, "kinetic_energy": "Zn 59%, In 35%"}, {"frequency_cm-1": 204, "symmetry": "A1 (∥ c)", "relative_intensity": 0, "raman_active": true, "kinetic_energy": "Zn 65%, In 29%"}, {"frequency_cm-1": 217, "symmetry": "A2", "relative_intensity": null, "raman_active": true, "kinetic_energy": "Zn 67%, In 30%"}, {"frequency_cm-1": 219, "symmetry": "B1 (∥ a)", "relative_intensity": 0, "raman_active": true, "kinetic_energy": "Zn 67%, In 32%"}, {"frequency_cm-1": 220, "symmetry": "A2", "relative_intensity": null, "raman_active": true, "kinetic_energy": "Zn 52%, In 47%"}, {"frequency_cm-1": 232, "symmetry": "B2 (∥ b)", "relative_intensity": 0, "raman_active": true, "kinetic_energy": "Zn 60%, In 39%"}, {"frequency_cm-1": 235, "symmetry": "B1 (∥ a)", "relative_intensity": 0, "raman_active": true, "kinetic_energy": "In 51%, Zn 49%"}, {"frequency_cm-1": 337, "symmetry": "A1 (∥ c)", "relative_intensity": 75, "raman_active": true, "kinetic_energy": "O 84%", "motion": "stretches Zn–O"}, {"frequency_cm-1": 377, "symmetry": "B1 (∥ a)", "relative_intensity": 74, "raman_active": true, "kinetic_energy": "O 83%", "motion": "stretches Zn–O"}, {"frequency_cm-1": 391, "symmetry": "B2 (∥ b)", "relative_intensity": 2, "raman_active": true, "kinetic_energy": "O 92%", "motion": "stretches Zn–O"}, {"frequency_cm-1": 392, "symmetry": "A2", "relative_intensity": null, "raman_active": true, "kinetic_energy": "O 92%", "motion": "stretches Zn–O"}, {"frequency_cm-1": 401, "symmetry": "A1 (∥ c)", "relative_intensity": 1, "raman_active": true, "kinetic_energy": "O 87%", "motion": "stretches Zn–O"}, {"frequency_cm-1": 413, "symmetry": "B2 (∥ b)", "relative_intensity": 100, "raman_active": true, "kinetic_energy": "O 76%", "motion": "stretches Zn–O"}, {"frequency_cm-1": 432, "symmetry": "A2", "relative_intensity": null, "raman_active": true, "kinetic_energy": "O 86%"}, {"frequency_cm-1": 436, "symmetry": "B1 (∥ a)", "relative_intensity": 3, "raman_active": true, "kinetic_energy": "O 86%"}, {"frequency_cm-1": 448, "symmetry": "A2", "relative_intensity": null, "raman_active": true, "kinetic_energy": "O 90%", "motion": "stretches Zn–O"}, {"frequency_cm-1": 452, "symmetry": "B1 (∥ a)", "relative_intensity": 0, "raman_active": true, "kinetic_energy": "O 96%", "motion": "stretches Zn–O"}, {"frequency_cm-1": 469, "symmetry": "A1 (∥ c)", "relative_intensity": 2, "raman_active": true, "kinetic_energy": "O 87%"}, {"frequency_cm-1": 471, "symmetry": "B2 (∥ b)", "relative_intensity": 1, "raman_active": true, "kinetic_energy": "O 92%", "motion": "stretches Zn–O"}, {"frequency_cm-1": 494, "symmetry": "A1 (∥ c)", "relative_intensity": 56, "raman_active": true, "kinetic_energy": "N 88%"}, {"frequency_cm-1": 521, "symmetry": "B1 (∥ a)", "relative_intensity": 42, "raman_active": true, "kinetic_energy": "N 88%"}, {"frequency_cm-1": 545, "symmetry": "B2 (∥ b)", "relative_intensity": 0, "raman_active": true, "kinetic_energy": "N 92%"}, {"frequency_cm-1": 545, "symmetry": "A2", "relative_intensity": null, "raman_active": true, "kinetic_energy": "N 93%"}, {"frequency_cm-1": 546, "symmetry": "A1 (∥ c)", "relative_intensity": 0, "raman_active": true, "kinetic_energy": "N 89%"}, {"frequency_cm-1": 564, "symmetry": "A2", "relative_intensity": null, "raman_active": true, "kinetic_energy": "N 89%"}, {"frequency_cm-1": 568, "symmetry": "B1 (∥ a)", "relative_intensity": 1, "raman_active": true, "kinetic_energy": "N 89%", "motion": "stretches Zn–N"}, {"frequency_cm-1": 578, "symmetry": "A2", "relative_intensity": null, "raman_active": true, "kinetic_energy": "N 90%"}, {"frequency_cm-1": 581, "symmetry": "B2 (∥ b)", "relative_intensity": 7, "raman_active": true, "kinetic_energy": "N 85%"}, {"frequency_cm-1": 590, "symmetry": "B1 (∥ a)", "relative_intensity": 0, "raman_active": true, "kinetic_energy": "N 94%"}, {"frequency_cm-1": 595, "symmetry": "A1 (∥ c)", "relative_intensity": 0, "raman_active": true, "kinetic_energy": "N 89%", "motion": "stretches Zn–N"}, {"frequency_cm-1": 599, "symmetry": "B2 (∥ b)", "relative_intensity": 4, "raman_active": true, "kinetic_energy": "N 90%", "motion": "stretches Zn–N"}]}, "ground_state": {"method": "r²SCAN", "program": "dft", "energy_above_hull_meV_per_atom": 33, "magnetic_order": "none"}, "notes_on_the_results": {"notes": ["The Born charges, as means over directions and each element's atoms, are 2.20 for Zn, 2.85 for In, −2.53 for O and −2.52 for N."]}, "run_times": {"this_property": ["r²SCAN DFPT Γ-point phonons, permittivity and Born charges with their ground state (16 atoms, 200 k-points, further k-points of its own for the field's response): 2.8 min on 16 vCPUs (AMD EPYC)."]}}